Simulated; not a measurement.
{"formula": "YCuSe2", "space_group": "P2_1/c", "property": "orbital make-up of the electronic states", "method": {"name": "r²SCAN, with Löwdin's projections of the states", "program": "our DFT code", "known_error": "In our tests on 61 crystals, our DFT code and VASP agreed within 0.05 eV on a centre and 1 point on a share nine times in ten, but another choice of orbitals often changes a share by 10 to 60% of itself, and typically moves a centre by 0.1 eV, or by 0.3 for an early metal's d and 0.7 for a metal's p."}, "notes": ["Our DFT code projects the states on free atoms' orbitals, made orthogonal by Löwdin's method, and our own script averages over energy, so counts and shares are approximate.", "A shell's centre is the mean energy of the middle 80% of its filled states, over all its element's atoms, and its marks are the means around their 10% and 90% points. Its count includes its share of the bonds, so a formally empty shell has one too.", "Energies are from the valence-band top, and states are counted down to −12 eV, or −17 for Y 4d and Se 4p. A shell may have gaps between its marks, so its centre is a mean and needn't be a level. Weight in a distant band can pull a mark far out, and the centre too.", "The shares of the highest filled and the lowest empty state are means over any states that are degenerate with them. Those within 0.3 eV can differ, since a flatter band nearby can outweigh that state.", "The rest of the states lies in shells that aren't named, such as most elements' outer s, or in no orbital, as between the atoms. Most metals' empty p shells aren't projected on, so their neighbours' counts and shares take in part of that weight.", "The d shell of Y is wide enough to take in part of the neighbours' states, so its weight in the filled states can be too high.", "These states are calculated without spin–orbit coupling, which would split Se 4p.", "The remaining notes are on the crystal's structure and ground state.", "r²SCAN puts Cu's and Ag's filled d levels too high, so such a compound's gap is typically 0.6 to 1.1 eV too narrow, and can close."], "caution": "The crystal's structure or ground state is in some doubt; see the notes after the results.", "structure": {"cell": {"a": 6.623, "b": 7.291, "c": 7.052, "beta": 96.34}, "sites": [["Y", "4e", 0.1958, 0.0437, 0.3002], ["Cu", "4e", 0.4218, 0.6542, 0.4518], ["Se", "4e", 0.0719, 0.7251, 0.4963], ["Se", "4e", 0.405, 0.1144, 0.7184]], "relaxed_in": "r²SCAN", "starting_structure": "a calculated one from the Open Quantum Materials Database"}, "values": {"filled_shells": {"Y 4d": {"electrons_per_atom": 1.8, "centre_eV": null, "lower_mark_eV": null, "upper_mark_eV": -1.0}, "Cu 3d": {"electrons_per_atom": 9.8, "centre_eV": -2.16, "lower_mark_eV": -3.7, "upper_mark_eV": -1.0}, "Se 4p": {"electrons_per_atom": 4.8, "centre_eV": -3.15, "lower_mark_eV": -5.1, "upper_mark_eV": -0.9}}, "shares_within_0.3_eV_of_the_valence_band_top_percent": {"Se 4p": 57, "Cu 3d": 35, "Y 4d": 5, "the rest": 3}, "shares_within_0.3_eV_of_the_conduction_band_bottom_percent": {"Y 4d": 55, "Se 4p": 10, "Cu 3d": 5, "the rest": 30}, "shares_of_the_highest_filled_state_percent": {"Se 4p": 66, "Cu 3d": 29, "Y 4d": 3, "the rest": 2}, "shares_of_the_lowest_empty_state_percent": {"Y 4d": 53, "Se 4p": 7, "Cu 3d": 5, "the rest": 35}}, "ground_state": {"method": "r²SCAN", "program": "our DFT code", "energy_above_hull_meV_per_atom": 15, "magnetic_order": "none"}, "notes_on_the_results": {"notes": ["Part of Y 4d lies far down, among the s bands, which pull its lower mark down to −11.4 eV, and can pull its centre too, which comes out at −3.67 eV, so neither is given as a value.", "The remaining notes are on the crystal's structure and ground state.", "Another structure of this formula, one built by analogy with a form of CuScSe₂, in space group C2/m, lies 12 meV per atom below the crystal."]}, "run_times": {"this_property": ["Our DFT code, r²SCAN single point with density of states (16 atoms, 4×4×4 k-mesh, 576-point k-mesh for the density of states): 53 s on 16 vCPUs (AMD EPYC)."]}}